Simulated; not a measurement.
{"formula": "SrNiHfS3", "space_group": "P2_1/m", "property": "magnetic moments under pressure", "method": {"name": "r²SCAN, from cells of slightly less and more volume with the shape and atoms relaxed, at 0 K", "program": "dft", "known_error": "In our tests of r²SCAN on three strongly magnetic metals, the net moment's fall with pressure was within 12% of the measured one in two of them, but three times too small in YFe₂, and in 29 crystals whose d ln m/d ln V was 1 or more, another meta-GGA found no magnetic order in half, and typically differed by a factor of two in the rest."}, "notes": ["The values leave out spin–orbit coupling."], "caution": "The crystal's structure or ground state is in some doubt; see the notes after the results.", "values": {"log_moment_slope_with_log_volume": null, "hydrostatic_bulk_modulus_GPa": 75.7}, "structure": {"cell": {"a": 7.889, "b": 3.723, "c": 8.571, "beta": 107.37}, "sites": [["Sr", "2e", 0.2085, 0.25, 0.252], ["Ni", "2e", 0.0944, 0.25, 0.6027], ["Hf", "2e", 0.6926, 0.25, 0.1759], ["S", "2e", 0.1027, 0.25, 0.8657], ["S", "2e", 0.5494, 0.25, 0.8489], ["S", "2e", 0.7806, 0.25, 0.4746]], "relaxed_in": "r²SCAN", "starting_structure": "a calculated one from the Alexandria database"}, "ground_state": {"method": "r²SCAN", "program": "dft", "energy_above_hull_meV_per_atom": 58, "magnetic_order": "ferromagnetic", "kind_of_order_is_decided_in_this_method": false}, "notes_on_the_results": {"notes": ["With 2% less and more volume (steps of 0.02 in ln V), and the shape and atoms relaxed, in the same magnetic order, the pressure changes by +1.58 and −1.45 GPa, which is a bulk modulus of 75.7 GPa. Each 1% of volume changes a by 0.48%, b by 0.22% and c by 0.30%, and the angles too.", "The moments are too weak for a slope, at 0.026 μB per atom. From the squeezed cell to the stretched one, the integral of the spin density's size is 0.023, 0.026 and 0.027 μB per atom.", "The remaining notes are on the crystal's structure and ground state.", "The magnetic order is undecided, since the lowest states are too close to rank with confidence. DFT often gives a metal weak moments that the real one lacks, so this one's may not be real."]}, "run_times": {"this_property": ["r²SCAN relaxation in a fixed cell, 9 runs (12 atoms, 384 k-points, spin-polarised): from 41 s (4 steps) to 2.2 min (5 steps) on 16 vCPUs, summing to 12 min."]}}